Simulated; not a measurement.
{"fragment": "C", "formula": "C", "face": "θ-CuAl₂(101)", "about": "Part of a network of reactions for the thermal atomic layer deposition of CuAl2 on itself. The slab was cut from the crystal at rev-vdW-DF2's lattice (a = 6.044, c = 4.870 Å), and is 6.3 Å thick, with its lowest 42% of atoms held and Al and Cu outermost. In rev-vdW-DF2 its surface energy is 20% above that of the lowest face that was tried, (001), at chemical potentials midway between those of the film's equilibria with its two neighbouring solids. In rev-vdW-DF2's tests of this slab with Cl, CO and an adatom, a finer k-mesh than the energies' moved an energy of adsorption by up to 0.03 eV (2.5%), a wider cell (where the site was the same) by 0.01 eV (1.1%), and more held layers by 0.11 eV (10.4%), where the percentages are of those energies' mean size. By rev-vdW-DF2's static energies this ending would take up more Al even at the film's Al-poor limit, so a lone fragment here binds to a face that would probably be partly covered. The film is taken to be this form of the crystal, though it may grow in another, or be amorphous.", "method": "Plane-wave PAW DFT. rev-vdW-DF2 made the structures and vibrations, from starts that learned potentials proposed, and r²SCAN+rVV10, optB88-vdW and RPBE are single points on those structures. optB88-vdW is close kin to rev-vdW-DF2, so their agreement shows little, and RPBE has no dispersion, so it binds large fragments too weakly. A star marks what is adsorbed. Each fragment is alone in its cell on a clean face, where a film that grows is crowded and rough. Energies are electronic, with no zero-point energy unless they say so. The slab is Al48Cu24, with its lowest 30 atoms held, in a cell of 1.41 nm² by 20 Å, with a dipole correction. Its k-mesh is 2×2 shifted for structures and 3×3 shifted for energies, which are extrapolated from a Gaussian smearing of 0.2 eV. Each energy had a search for lower electronic states. rev-vdW-DF2's also tested for a magnet, and the other methods have spin only where it found one. Free molecules and solids were relaxed in rev-vdW-DF2 too, in cells and meshes of their own, and each method has one cutoff for them and the slab. Atoms count as bonded within 1.22 times the sum of their covalent radii plus 0.1 Å, and hollows of different stacking aren't told apart. Wavenumbers are with the slab held still, so by the reduced mass the stretch of a bond to one of its atoms is too low, by up to about half where that atom is much the lighter.", "search": "The learned potential PET-MAD relaxed 32 starts, which were made by docking it at random sites. Another learned potential relaxed 48 more starts. DFT relaxed 4 of the proposed structures.", "known_errors": ["Against 9 binding energies of H, O and small molecules on Ru, Rh and Ir, derived from measurements, the mean absolute error was 0.33 eV (29% of the mean size) in rev-vdW-DF2, 0.49 (43%) in r²SCAN+rVV10, 0.33 (29%) in optB88-vdW and 0.29 (25%) in RPBE. In rev-vdW-DF2, all of them were too strong. RPBE's error is mostly that of NH₃ and two alkanes, which it binds too weakly or not at all. In rev-vdW-DF2, 7 differences between them of over 0.2 eV (0.61 on average) were 25% off, and 100% had the right sign. So rev-vdW-DF2 missed our pass mark (0.2 eV and 25%, with differences under 50% off and 85% right in sign). Trends between faces are barely tested. No measured case had a halogen, a precursor or a large ligand, or was on Mo or a compound.", "A random 75 early fragments were searched again, about three times as hard and from another seed. In rev-vdW-DF2 that found a state over 0.1 eV lower (3% of a mean formation energy) in 6 of them, by at most 0.8 eV. The larger ones among them had had about 50 to 65 starts on PET-MAD, where later ones have 112."], "formation_energy_eV": {"reaction": "CH4(g) → C* + 2 H2(g)", "rev-vdW-DF2": 2.19, "r²SCAN+rVV10": 2.41, "optB88-vdW": 2.11, "RPBE": 2.52, "range": "0.41 eV, 18% of their mean size (0.30 eV without RPBE)", "signs": "agree"}, "in_rev-vdW-DF2": {"bonded": "C to 4 Al and 1 Cu", "bonds_to_the_slab_Å": {"C1–Al(s)": [2.0, 2.0, 2.02, 2.08], "C1–Cu(s)": [2.33]}, "bader_charge_e": -2.64, "work_function_eV": {"clean": 4.6, "with_it": 4.56}, "d_band_centre_of_the_bonded_atoms_when_clean_eV": -3.3, "largest_move_of_a_slab_atom_Å": 0.9, "wavenumbers_cm-1": "366 476 607", "poses_and_their_eV_above_it_on_the_structures_mesh": [["C to 4 Al and 1 Cu", 0.0], ["C to 4 Al and 1 Cu", 0.14], ["C to 4 Al and 1 Cu", 0.28], ["C to 3 Al and 2 Cu", 0.51]], "structure_Å": "C1 0.00 0.00 -0.09; Al(s) 0.44 -0.32 -2.02; Al(s) -1.61 1.26 -0.47; Cu(s) 2.29 -0.44 -0.26; Al(s) -1.25 -1.56 0.01; Al(s) 1.01 1.74 0.01"}, "notes_on_the_results": {"doubts": ["It moves an atom of the slab by 0.9 Å, so it doesn't simply lie on the face as that was cut."]}, "run_times": ["a search for a fragment's poses with the learned potential PET-MAD (73 atoms): 82 s on 16 vCPUs (AMD EPYC).", "relaxations with a learned potential, and not DFT (73 atoms): 6 s on one shared H100.", "rev-vdW-DF2 relaxation of a slab, 5 runs (72 to 73 atoms): 42 to 106 s each on 16 vCPUs (AMD EPYC, Intel Xeon).", "rev-vdW-DF2 single point on a slab, with a search for lower electronic states, 3 runs (72 to 73 atoms): 13 to 301 s each on 16 vCPUs (AMD EPYC, Intel Xeon).", "r²SCAN+rVV10 single point on a slab, with a search for lower electronic states, 2 runs (72 to 73 atoms): 102 to 148 s each on 16 vCPUs (AMD EPYC, Intel Xeon).", "optB88-vdW single point on a slab, with a search for lower electronic states, 2 runs (72 to 73 atoms): 34 to 47 s each on 16 vCPUs (AMD EPYC, Intel Xeon).", "RPBE single point on a slab, with a search for lower electronic states, 2 runs (72 to 73 atoms): 50 to 151 s each on 16 vCPUs (Intel Xeon).", "rev-vdW-DF2 force constants of an adsorbate by finite differences in the DFT code (73 atoms): 234 s on 16 vCPUs (Intel Xeon)."]}